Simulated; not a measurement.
{"formula": "Ta2MoO6", "space_group": "P-31m", "property": "refractive index and optical absorption", "method": {"name": "r²SCAN+U by independent particles, moved to HSE06's gap, without excitons, local fields, phonons or spin–orbit coupling", "program": "dft", "known_error": "We have no test on magnets, and in our tests on 54 other crystals with direct gaps over 1.2 eV, it missed the refractive index measured below the gap by 3% on average."}, "notes": ["Spin–orbit coupling, which is left out, may change the gap and this spectrum.", "The onsets share the error of HSE06's gap. In our one test on a magnet of a 4d or 5d metal HSE06's gap was about 2 eV wider than the measured one, and in 44 magnetic insulators of 3d metals it missed by 0.7 eV on average.", "The remaining notes are on the crystal's structure and ground state.", "The gap in r²SCAN+U may be too narrow, but a U on Mo or W can also open a gap in a crystal that is really a metal.", "r²SCAN+U can choose the wrong magnetic order, or give one to a crystal that really has none."], "caution": "Some of these results are doubtful; see the notes after them.", "values": {"refractive_index_at_long_wavelengths": 2.62, "electronic_permittivity": 6.87, "refractive_index_at_589_nm": 2.46, "refractive_index_at_589_nm_by_polarisation": {"across c": 2.54, "along c": 2.29}, "birefringence_at_long_wavelengths": 0.469, "birefringence_at_589_nm": 0.602, "abbe_number": null, "onset_of_direct_absorption_at_1_per_μm_eV": 1.26, "onset_above_band_gap_eV": 0.38, "onset_of_direct_absorption_at_10_per_μm_eV": 1.48, "direct_absorption_at_589_nm_per_μm": 9.2, "efficiency_of_an_ideal_solar_cell_0.5_μm_thick_by_direct_absorption_percent": 19.8}, "structure": {"cell": {"a": 5.174, "c": 4.626}, "sites": [["Ta", "2c", "1/3", "2/3", 0], ["Mo", "1b", 0, 0, 0.5], ["O", "6k", 0.3443, 0, 0.2362]], "relaxed_in": "r²SCAN+U (U = 2.7 eV on Mo)", "starting_structure": "a calculated one from the Alexandria database"}, "ground_state": {"method": "r²SCAN+U", "program": "dft", "energy_above_hull_meV_per_atom": 143, "magnetic_order": "antiferromagnetic"}, "notes_on_the_results": {"notes": ["Every transition is moved up by 0.65 eV, which makes the least direct gap 1.26 eV, as in HSE06. The band gap in HSE06 is 0.88 eV, and without phonons nothing is absorbed between the two.", "The transition across r²SCAN+U's least direct gap is weak: its Kane energy 2|p|²/m is 0.44 eV, as a mean over polarisations (0.53 across c and 0.25 along c). No transition at that point up to 3.0 eV higher has a mean Kane energy of 1 eV.", "Some polarisation reaches 1 per μm at 1.26 eV, and at 1.44 eV all of them do, a spread of 0.18 eV. By axis, it is first reached at 1.26 eV across c and 1.27 eV along c.", "Up to 8 eV, the mean ε₂, smoothed, has peaks of 5.5 at 1.6 eV, 5.8 at 3.5 eV and 5.3 at 6.5 eV.", "Light of 589 nm lies above the direct gap, so the index there is the real part of a complex one, which we haven't tested and which can change fast with the wavelength. The mean index rises by 0.2441 from 656 to 486 nm, for an Abbe number of 5.9, which doesn't count, since the crystal absorbs at or near those wavelengths.", "Sunlight (AM1.5G) offers 52.1 mA/cm² above the band gap of 0.88 eV, of which a film 500 nm thick on a mirror, with no reflection at its front, absorbs 36.9 by direct transitions. With only the radiative loss of a perfect absorber with that gap, a film's efficiency would be 19.8%. With so indirect a gap a real film also absorbs with a phonon's help, as silicon does, and could be far more efficient. That is as uncertain as the absorption near the edge.", "The shift exceeds the gap that it corrects, so the strength of the absorption near the edge is uncertain. Where that absorption is strong, the index is uncertain too, even at long wavelengths. In a magnet one shift for all transitions is crude, and those within an ion's own shell, which colour many such crystals, are missing. Its magnetic order, with its orbitals, has less symmetry than the given structure, and so adds to any difference between polarisations. Domains, or warmth, would average that part out.", "The order of its spins splits polarisations that the given structure makes alike, so the spread of the onsets is unsure, and the birefringence may owe something to that order.", "HSE06 can hold up moments and open a false gap in a compound of a 4d or 5d metal that is really a metal, as many ruthenates and molybdates are.", "The remaining notes are on the crystal's structure and ground state.", "Another structure of this formula, one built by analogy with a form of CrTa₂O₆, in space group P4_2/mnm, lies 64 meV per atom below the crystal.", "The lowest calculated mixture of competing phases rests on the fitted energy of Mo, with which that metal's compounds are usually off by 0.1 eV for each of its atoms, and seldom by over 0.3. Alloys and other metal-rich compounds of Mo are left out in r²SCAN+U, and one of them might lower the mixture.", "In its magnetic order, a distortion strains the crystal by up to 1.6% and shifts atoms by up to 0.08 Å, which is averaged out in the structure that is given."]}, "run_times": {"this_property": ["HSE06 single point with band energies (18 atoms, 32 k-points, bands at 3 k-points, spin-polarised): 31 s on 16 vCPUs (AMD EPYC).", "PBEsol+U single point (18 atoms, 12 k-points, spin-polarised): 4 s on 4 vCPUs (Intel Xeon).", "HSE06 single point (18 atoms, 32 k-points, spin-polarised): 71 s on 16 vCPUs (AMD EPYC).", "r²SCAN+U single point with independent-particle optics, 2 runs (18 atoms, 168 k-points, spin-polarised): 22 s (1 k-point for the optics, 53 empty bands) and 11 min (79 empty bands) on 16 vCPUs (AMD EPYC).", "Together these used 3.5 vCPU-hours."]}}